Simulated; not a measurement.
{"fragment": "SiHCl3", "formula": "SiHCl3", "covered_by": "Si*, 12 in the cell, or 8.8 a nm²", "face": "C54-TiSi₂(111)", "about": "Part of a network of reactions for the thermal atomic layer deposition of TiSi2 on itself. The slab was cut from the crystal at rev-vdW-DF2's lattice (a = 4.805, b = 8.267, c = 8.541 Å), and is 6.9 Å thick, with its lowest 42% of atoms held and Si outermost. In rev-vdW-DF2 it had the lowest surface energy of 26 endings of 9 low-index faces that aren't polar, each in its smallest cell, at chemical potentials midway between those of the film's equilibria with its two neighbouring solids. In rev-vdW-DF2's tests of this slab with Cl, CO and an adatom, a finer k-mesh than the energies' moved an energy of adsorption by up to 0.01 eV (1.1%), a wider cell (where the site was the same) by 0.006 eV (0.5%), and more held layers by 0.04 eV (3.5%), where the percentages are of those energies' mean size. The film is taken to be this form of the crystal, though it may grow in another, or be amorphous.", "method": "Plane-wave PAW DFT in our DFT code. rev-vdW-DF2 made the structures and vibrations, from starts that learned potentials proposed, and r²SCAN+rVV10, optB88-vdW and RPBE are single points on those structures. optB88-vdW is close kin to rev-vdW-DF2, so their agreement shows little. RPBE has no dispersion, so it binds large fragments too weakly, to the slab and to each other. A star marks what is adsorbed. Energies are electronic, with no zero-point energy unless they say so. PET-MAD ran with D3 dispersion. The slab is Ti24Si48, with its lowest 30 atoms held, in a cell of 1.36 nm² by 27.5 Å, with a dipole correction. Its k-mesh is 2×2 shifted for structures and 3×3 for energies, which are extrapolated from a Gaussian smearing of 0.2 eV. Each energy had a search for lower electronic states. rev-vdW-DF2's also tested for a magnet, and the other methods have spin only where it found one. In a bond or a structure the slab's atoms are marked (s) and the layer's (l), and z is from the slab's highest atom under the layer alone. Atoms count as bonded within 1.22 times the sum of their covalent radii plus 0.1 Å, and hollows of different stacking aren't told apart. Wavenumbers are with the slab held still, so by the reduced mass the stretch of a bond to one of its atoms is too low, by up to about half where that atom is much the lighter. The layer is held still too, so the stretch of a heavy atom's bond to one of its light atoms can be several times too low. The layer serves as the surface. Its atoms stay near their places in the lowest arrangement found in which all touch the slab, and none of the slab's moves by over about 1.8 Å. Each energy is taken against that layer alone. Whatever the equation names is added to the whole layer. Whether such a layer would form, or last at a process's temperature, isn't tested here.", "the_layer_alone_in_rev-vdW-DF2": {"copies_by_their_bonds": {"Si to 4 Si and 2 Ti": 6, "Si to 2 Si and 1 Ti": 6}, "contacts_of_bonding_length_between_copies": {"Si–Si": 12}, "it_rebuilds_the_face": "It moves atoms of the slab by up to about 1.2 Å."}, "known_errors": ["Against 9 binding energies of H, O and small molecules on Ru, Rh and Ir, derived from measurements, the mean absolute error was 0.33 eV (29% of the mean size) in rev-vdW-DF2, 0.49 (43%) in r²SCAN+rVV10, 0.33 (29%) in optB88-vdW and 0.29 (25%) in RPBE. In rev-vdW-DF2, all of them were too strong. RPBE's error is mostly that of NH₃ and two alkanes, which it binds too weakly or not at all. In rev-vdW-DF2, 7 differences between them of over 0.2 eV (0.61 on average) were 25% off, and 100% had the right sign. So rev-vdW-DF2 missed our pass mark (0.2 eV and 25%, with differences under 50% off and 85% right in sign). Trends between faces are barely tested. No measured case had a halogen, a precursor or a large ligand, or was on Mo or a compound.", "That check is of clean faces. Among spectators only two values were checked, water's binding among O on Ru and CO's barrier to burning among O on Rh (with 0.44 of a layer, against the measured 0.5), and the mean absolute error was 0.18 eV (20% of the mean size) in rev-vdW-DF2, 0.33 (37%) in r²SCAN+rVV10, 0.18 (21%) in optB88-vdW and 0.27 (30%) in RPBE. These are too few for a pass.", "A lower arrangement may exist. A fragment that is no step's reactant has seldom had such a start.", "Of 161 random states and tops on covered faces, a search twice as long from another seed found one lower by over 0.1 eV for 29 (18%), by 1.12 eV at most, and only a higher one for 25. It found one for 1 of the 2 that had none.", "In 14 random cases with no spin in the narrower cells, VASP's r²SCAN+rVV10 gave the saddles' heights over their two ends within 0.008 eV of this program's on average (1.0% of their mean size), and 0.04 eV at worst."], "search": "The learned potential PET-MAD relaxed 112 starts, and then 64 changes to the lowest. The starts brought the free molecule down onto the layer, so a lower form may lie behind a barrier. Another learned potential relaxed the lowest again, with more starts. DFT relaxed 5 of the proposed structures.", "reaction": "SiHCl3(g) → SiHCl3*", "its_energy_eV": {"covered": {"rev-vdW-DF2": -0.38, "r²SCAN+rVV10": -0.37, "optB88-vdW": -0.48, "RPBE": 0.24, "range": "0.72 eV, 196% of their mean size (0.11 eV without RPBE)", "signs": "differ, but only by RPBE's"}, "clean": {"rev-vdW-DF2": -0.37, "r²SCAN+rVV10": -0.38, "optB88-vdW": -0.48, "RPBE": 0.21}}, "rise_from_the_clean_face_eV": {"rev-vdW-DF2": -0.01, "r²SCAN+rVV10": 0.0, "optB88-vdW": 0.0, "RPBE": 0.03, "range": "0.04 eV, of values near zero (0.01 eV without RPBE)", "signs": "too near zero to tell"}, "in_rev-vdW-DF2": {"bonded": "no bond to the slab", "bonded_on_the_clean_face": "no bond to the slab", "bonds_to_the_slab_Å": "none, and the nearest contact is 2.91 Å", "own_bonds_Å": {"Cl1–Si2": 2.05, "Si2–H3": 1.48, "Si2–Cl4": 2.04, "Si2–Cl5": 2.05}, "bader_charge_e": -0.06, "bader_charges_e": {"Cl1": -0.74, "Si2": 2.79, "H3": -0.64, "Cl4": -0.74, "Cl5": -0.74}, "work_function_eV": {"the_layer_alone": 5.03, "with_it": 5.18}, "wavenumbers_cm-1": "10 18 20 34 36 51 163 165 238 460 566 567 751 757 2200", "structure_Å": "Cl1 0.00 0.00 4.41; Si2 -0.15 1.96 3.84; H3 -0.19 2.03 2.36; Cl4 1.46 3.02 4.52; Cl5 -1.87 2.76 4.60"}, "doubts": ["Some of these results are doubtful; see the notes after them."], "notes_on_the_results": {"doubts": ["SiHCl3* on the clean face has a pose 0.34 eV lower in rev-vdW-DF2 that counts as broken, though its Si–H distance is only 2.05 Å, so its energy depends on where a bond is taken to end.", "In rev-vdW-DF2 3 of 5 starts of SiHCl3* on the clean face didn't stay as they were. The lowest of those became SiCl3* + H*, 0.34 eV below the given state, which may be short-lived."]}, "run_times": ["a search for a fragment's layers with the learned potential PET-MAD (102 atoms): 2,171 s on 16 vCPUs (AMD EPYC).", "anneals by molecular dynamics, and relaxations with a learned potential, and not DFT (84 atoms): 143 s on one shared H100.", "relaxations with a learned potential, and not DFT, 2 runs (84 to 89 atoms): 1 to 13 s each on one shared H100.", "rev-vdW-DF2 relaxation of a slab in our DFT code, 7 runs (84 to 89 atoms): 62 to 249 s each on 16 vCPUs (AMD EPYC, Intel Xeon).", "rev-vdW-DF2 single point on a slab in our DFT code, with a search for lower electronic states, 4 runs (84 to 89 atoms): 19 to 918 s each on 16 vCPUs (AMD EPYC, Intel Xeon).", "a search for a fragment's poses with the learned potential PET-MAD (89 atoms): 409 s on 16 vCPUs (AMD EPYC).", "r²SCAN+rVV10 single point on a slab in our DFT code, with a search for lower electronic states, 2 runs (84 to 89 atoms): 252 to 588 s each on 16 vCPUs (Intel Xeon).", "optB88-vdW single point on a slab in our DFT code, with a search for lower electronic states, 2 runs (84 to 89 atoms): 48 to 54 s each on 16 vCPUs (AMD EPYC, Intel Xeon).", "RPBE single point on a slab in our DFT code, with a search for lower electronic states, 2 runs (84 to 89 atoms): 38 to 47 s each on 16 vCPUs (AMD EPYC, Intel Xeon).", "rev-vdW-DF2 force constants of an adsorbate by finite differences in our DFT code (89 atoms): 1,257 s on 16 vCPUs (Intel Xeon)."]}